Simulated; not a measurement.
{"formula": "CrTa3(PO4)6", "space_group": "R3", "property": "magnetic ordering temperature, exchange couplings and magnons", "method": {"name": "r²SCAN+U (U = 1 eV on Cr) fit to collinear orders' energies, with a classical Monte Carlo", "program": "The DFT code and UppASD 6.0.2", "known_error": "On oxides and fluorides with a U it was mostly too low, and came within a quarter of the measured ordering temperature for 7 of 9 in our first test but only 1 of 11 in a second, where it gave 0.1 to 2 times the measured one, and it was far too high for a ferromagnetic iodide."}, "notes": ["These values belong to the calculated collinear order, which may well not be the real one, and another order would have others.", "The couplings are from the energies of collinear orders, with the relaxed crystal held. 6 runs were made, in cells of up to 68 atoms. The k-meshes have 12 to 16 points.", "The values leave out spin–orbit coupling.", "The remaining notes are on the crystal's structure and ground state.", "In our tests on oxides, the gap in r²SCAN with a U missed measured ones by 0.5 eV on average, and was about as often too wide as too narrow.", "r²SCAN+U can choose the wrong magnetic order, or give one to a crystal that really has none."], "caution": "Some of these results are doubtful; see the notes after them.", "values": {"curie_temperature_K": null}, "structure": {"cell": {"a": 8.597, "c": 22.245}, "sites": [["Cr", "3a", 0, 0, 0.0007], ["Ta", "3a", 0, 0, 0.2158], ["Ta", "3a", 0, 0, 0.4986], ["Ta", "3a", 0, 0, 0.7132], ["P", "9b", 0.0041, 0.2795, 0.104], ["P", "9b", 0.0078, 0.7176, 0.6073], ["O", "9b", 0.0115, 0.8194, 0.2649], ["O", "9b", 0.0155, 0.8235, 0.5504], ["O", "9b", 0.0492, 0.2107, 0.7608], ["O", "9b", 0.0576, 0.2098, 0.0511], ["O", "9b", 0.1525, 0.4749, 0.1158], ["O", "9b", 0.1608, 0.4725, 0.8289], ["O", "9b", 0.1818, 0.7223, 0.6156], ["O", "9b", 0.1749, 0.7113, 0.3272]], "relaxed_in": "r²SCAN+U (U = 1 eV on Cr)", "starting_structure": "a guess, made by putting other elements into another crystal's structure, and relaxing or resizing it with learned potentials"}, "ground_state": {"method": "r²SCAN+U", "program": "dft", "energy_above_hull_meV_per_atom": 0, "magnetic_order": "ferromagnetic", "kind_of_order_is_decided_in_this_method": false}, "notes_on_the_results": {"notes": ["The fit is too poor for any of the figures below to be given as a value. Such a misfit comes from couplings of more than two spins, from orbitals that are filled differently in different orders, or from longer couplings than could be fitted.", "They are fitted to E = −Σ J e·e over pairs of unit vectors, so a positive J favours parallel spins. There are 2 couplings, out to 8.9 Å, which take in those of longer bonds. The fit misses the energies by 0.00 meV per spin, where those energies span 0.01 meV per spin. The spins are Cr 3.0 μB, by the orders' net moments.", "No coupling reaches 0.01 meV, so its spins are as good as free, and there are no values.", "The remaining notes are on the crystal's structure and ground state.", "The magnetic order is undecided, since the lowest states are too close to rank with confidence. The spins lie 8.6 Å or more apart and hardly couple, so they would be paramagnetic at all but the lowest temperatures."]}, "run_times": {"this_property": ["r²SCAN+U single point, 6 runs (68 atoms, spin-polarised): from 23 s (16 k-points) to 42 s (12 k-points) on 16 vCPUs (AMD EPYC), summing to 3.5 min."]}}